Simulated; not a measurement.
{"formula": "La4YAg5", "space_group": "P4/mmm", "property": "electric field gradients and quadrupole couplings", "method": {"name": "r²SCAN", "program": "dft", "known_error": "In our tests on 74 crystals, 83 quadrupole couplings of various elements lay typically 10% from the measured ones, and within 25% four times in five, though small ones can be far off."}, "notes": ["The gradients are for atoms at rest. Vzz is the tensor's principal value of largest size. A coupling is the size of eQVzz/h, for the isotope's tabulated quadrupole moment Q (Stone, IAEA, INDC(NDS)-0833, 2021). A site's number counts its element's sites in the structure's order."], "caution": "Some of these results are doubtful; see the notes after them.", "values": {"sites": {"La1": {"Vzz_1e21_V_per_m2": -2.83, "asymmetry": 0.0, "Vzz_axis": "along c (towards a neighbouring Y)", "isotope": "139La", "quadrupole_coupling_size_MHz": 14.1, "highest_NQR_line_MHz": 3.02}, "La2": {"Vzz_1e21_V_per_m2": -1.69, "asymmetry": 0.0, "Vzz_axis": "along c", "isotope": "139La", "quadrupole_coupling_size_MHz": 8.41, "highest_NQR_line_MHz": 1.8}, "Y": {"Vzz_1e21_V_per_m2": 3.34, "asymmetry": 0.0}, "Ag1": {"Vzz_1e21_V_per_m2": 0.06, "asymmetry": 0.0}, "Ag2": {"Vzz_1e21_V_per_m2": -0.65, "asymmetry": 0.0}, "Ag3": {"Vzz_1e21_V_per_m2": 0.12, "asymmetry": 0.0}}}, "structure": {"cell": {"a": 3.77, "c": 18.966}, "sites": [["La", "2g", 0, 0, 0.1942], ["La", "2g", 0, 0, 0.3982], ["Y", "1a", 0, 0, 0], ["Ag", "1d", 0.5, 0.5, 0.5], ["Ag", "2h", 0.5, 0.5, 0.0867], ["Ag", "2h", 0.5, 0.5, 0.2963]], "relaxed_in": "r²SCAN", "starting_structure": "a calculated one from the Alexandria database"}, "ground_state": {"method": "r²SCAN", "program": "dft", "energy_above_hull_meV_per_atom": 12, "magnetic_order": "none"}, "notes_on_the_results": {"notes": ["At Y, Ag1, Ag2 and Ag3, a coarser mesh of k-points may change the gradient by up to a quarter, or by 0.04 × 10²¹ V/m² where it is small."]}, "run_times": {"this_property": ["r²SCAN single point with electric field gradients, 2 runs (10 atoms): 14 s (864 k-points) and 21 s (1,452 k-points) on 16 vCPUs (AMD EPYC)."]}}